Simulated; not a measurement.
{"formula": "CsNb4Br11", "space_group": "Pmma", "property": "band gap under pressure", "method": {"name": "r²SCAN+rVV10, from cells of slightly less and more volume with the shape and atoms relaxed, at 0 K", "program": "dft", "known_error": "In our tests of r²SCAN on nine mostly stiff crystals without moments, the gap's dE/d ln V was on average 1.0 eV from the measured one and its dE/dP 7 meV per GPa, though a soft crystal's error per GPa can be many times that."}, "caution": "Some of these results are doubtful; see the notes after them.", "values": {"gap_slope_with_pressure_meV_per_GPa": -18.9, "gap_slope_with_log_volume_eV": 0.48, "least_direct_gap_slope_with_log_volume_eV": 0.28, "hydrostatic_bulk_modulus_GPa": 25.6}, "structure": {"cell": {"a": 16.961, "b": 7.289, "c": 7.014}, "sites": [["Cs", "2e", 0.25, 0, 0.4954], ["Nb", "4g", 0, 0.2934, 0], ["Nb", "4j", 0.1388, 0.5, 0.8787], ["Br", "2f", 0.25, 0.5, 0.584], ["Br", "4i", 0.0849, 0, 0.1379], ["Br", "4j", 0.0873, 0.5, 0.2224], ["Br", "4k", 0.25, 0.2623, 0.0137], ["Br", "8l", 0.0778, 0.245, 0.6777]], "relaxed_in": "r²SCAN+rVV10", "starting_structure": "a measured one from the Crystallography Open Database"}, "ground_state": {"method": "r²SCAN+rVV10", "program": "dft", "energy_above_hull_meV_per_atom": 0, "band_gap_eV": 0.47, "magnetic_order": "none"}, "notes_on_the_results": {"notes": ["With 2% less and more volume (steps of 0.02 in ln V), and the shape and atoms relaxed, the pressure changes by +0.56 and −0.46 GPa, which is a bulk modulus of 25.6 GPa. Each 1% of volume changes a by 0.12%, b by 0.21% and c by 0.67%.", "The r²SCAN+rVV10 gap changes by −10 meV when squeezed and by +9 meV when stretched, so dE/d ln V is 0.48 eV and dE/dP is −18.9 meV per GPa.", "The least direct gap changes by −6 meV when squeezed and by +5 meV when stretched, so its dE/d ln V is 0.28 eV and its dE/dP is −11.0 meV per GPa.", "A slope of under 1 eV in the volume is within the method's error, so even its sign is unsure.", "The remaining notes are on the crystal's structure and ground state.", "In r²SCAN+rVV10, a gap as narrow as this crystal's is often half the real one, or less."]}, "run_times": {"this_property": ["r²SCAN+rVV10 relaxation in a fixed cell, 8 runs (32 atoms, 60 k-points): from 25 s (3 steps) to 2.4 min (6 steps) on 16 vCPUs, summing to 7.6 min.", "r²SCAN+rVV10 single point with band energies, 3 runs (32 atoms, 36 k-points, bands at 25 k-points): 32 to 61 s each on 16 vCPUs (Intel Xeon), summing to 2.1 min.", "Together these used 2.6 vCPU-hours."]}}